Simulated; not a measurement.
{"formula": "Ca3B2N4", "space_group": "C2/m", "property": "Bader charges", "method": {"name": "r²SCAN, with Bader's analysis of the density", "program": "our DFT code", "known_error": "In our tests on over 100 crystals, our DFT code's and VASP's mean charges of an element differed by 0.01 e in the median, and by about 0.3 e at most, in perchlorates, where our DFT code's match a calculation with all the electrons."}, "notes": ["Sites are numbered by element in the order of the structure's list, and are given only where an element's atoms differ by 0.05 e or more.", "A Bader charge is not an oxidation state: in a salt it's usually smaller, and in an alloy it also counts how the atoms share the space.", "Our own script averages the atoms' charges, and gives any maximum of the density on a bond between two like atoms of a non-metal or metalloid to those atoms.", "The remaining notes are on the crystal's structure and ground state.", "The gap in r²SCAN is typically 20 to 30% too narrow, by our tests."], "caution": "The crystal's structure or ground state is in some doubt; see the notes after the results.", "values": {"mean_charges_e": {"Ca": 1.51, "B": 2.13, "N": -2.2}, "charges_of_unlike_sites_e": {"Ca1": 1.56, "Ca2": 1.49, "N1": -2.17, "N2": -2.23}, "mean_basin_volumes_Å3": {"Ca": 12.5, "B": 3.3, "N": 20.2}}, "structure": {"cell": {"a": 11.2, "b": 3.624, "c": 8.058, "beta": 130.3}, "sites": [["Ca", "2a", 0, 0, 0], ["Ca", "4i", 0.3951, 0, 0.5615], ["B", "4i", 0.1906, 0, 0.7713], ["N", "4i", 0.0674, 0, 0.761], ["N", "4i", 0.2961, 0, 0.74]], "relaxed_in": "r²SCAN", "starting_structure": "a calculated one from the Alexandria database"}, "ground_state": {"method": "r²SCAN", "program": "our DFT code", "energy_above_hull_meV_per_atom": 90, "magnetic_order": "none"}, "notes_on_the_results": {"notes": ["The remaining notes are on the crystal's structure and ground state.", "The crystal lies 90 meV per atom above another structure of this formula, one from the Materials Project in space group Cmce."]}, "run_times": {"this_property": ["Our DFT code, r²SCAN single point with Bader charges (9 atoms, 300 k-points): 8 s on 4 vCPUs (AMD EPYC)."]}}